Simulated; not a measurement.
{"formula": "C14H20N2O2S", "space_group": "P2_1", "property": "Bader charges", "method": {"name": "r²SCAN+rVV10, with Bader's analysis of the density", "program": "our DFT code", "known_error": "In our tests on over 100 crystals, our DFT code's and VASP's mean charges of an element differed by 0.01 e in the median, and by about 0.3 e at most, in perchlorates, where our DFT code's match a calculation with all the electrons."}, "notes": ["Sites are numbered by element in the order of the structure's list, and are given only where an element's atoms differ by 0.05 e or more.", "A Bader charge is not an oxidation state: in a salt it's usually smaller, and in an alloy it also counts how the atoms share the space.", "Our own script averages the atoms' charges, and gives any maximum of the density on a bond between two like atoms of a non-metal or metalloid to those atoms.", "The remaining notes are on the crystal's structure and ground state.", "In a crystal of molecules, the gap in r²SCAN+rVV10 was typically 35 to 45% narrower than by G₀W₀ in our tests."], "values": {"mean_charges_e": {"C": 0.03, "H": 0.09, "O": -1.39, "N": -1.31, "S": 3.2}, "charges_of_unlike_sites_e": {"C1": -0.03, "C2": -0.03, "C3": -0.21, "C4": -0.02, "C5": 0.02, "C6": -0.03, "C7": -0.02, "C8": -0.01, "C9": 0.01, "C10": 0.37, "C11": 0.02, "C12": -0.02, "C13": -0.02, "C14": 0.37, "H1": 0.07, "H2": 0.01, "H3": 0.1, "H4": 0.01, "H5": 0.0, "H6": 0.06, "H7": 0.0, "H8": 0.05, "H9": 0.03, "H10": 0.0, "H11": 0.0, "H12": 0.5, "H13": 0.01, "H14": 0.04, "H15": 0.01, "H16": 0.04, "H17": 0.04, "H18": 0.02, "H19": 0.43, "H20": 0.38, "N1": -1.48, "N2": -1.14}, "mean_basin_volumes_Å3": {"C": 9.2, "H": 6.1, "O": 18.5, "N": 12.7, "S": 5.4}}, "structure": {"cell": {"a": 10.03, "b": 6, "c": 11.321, "beta": 109.71}, "sites": [["C", "2a", 0.016, 0, 0.3315], ["C", "2a", 0.035, 0.1151, 0.6363], ["C", "2a", 0.0808, 0.3312, 0.6728], ["C", "2a", 0.1095, 0.5708, 0.4059], ["C", "2a", 0.1524, 0.2977, 0.987], ["C", "2a", 0.1595, 0.9527, 0.3741], ["C", "2a", 0.1637, 0.3794, 0.1186], ["C", "2a", 0.2021, 0.0556, 0.0146], ["C", "2a", 0.2088, 0.7378, 0.4128], ["C", "2a", 0.2701, 0.4363, 0.9615], ["C", "2a", 0.3212, 0.3201, 0.1779], ["C", "2a", 0.3254, 0.0737, 0.142], ["C", "2a", 0.3646, 0.6924, 0.4646], ["C", "2a", 0.3833, 0.4652, 0.0966], ["H", "2a", 0.022, 0.6675, 0.6958], ["H", "2a", 0.0497, 0.3152, 0.9133], ["H", "2a", 0.1111, -0.0143, 0.6374], ["H", "2a", 0.0949, 0.2864, 0.1581], ["H", "2a", 0.1156, 0.9545, 0.0238], ["H", "2a", 0.1468, 0.4049, 0.4386], ["H", "2a", 0.143, 0.5576, 0.1234], ["H", "2a", 0.2354, 0.0853, 0.3811], ["H", "2a", 0.2287, 0.5998, 0.9244], ["H", "2a", 0.2339, 0.9813, 0.9402], ["H", "2a", 0.3079, 0.9645, 0.2124], ["H", "2a", 0.3711, 0.1767, 0.8884], ["H", "2a", 0.37, 0.3546, 0.278], ["H", "2a", 0.386, 0.5218, 0.4988], ["H", "2a", 0.3801, 0.6385, 0.1259], ["H", "2a", 0.4159, 0.7222, 0.3946], ["H", "2a", 0.4141, 0.8045, 0.5433], ["H", "2a", 0.4277, 0.0285, 0.1345], ["H", "2a", 0.4134, 0.8709, 0.809], ["H", "2a", 0.4686, 0.7887, 0.9532], ["O", "2a", 0.2696, 0.6354, 0.7098], ["O", "2a", 0.3338, 0.2512, 0.6632], ["N", "2a", 0.3297, 0.3384, 0.8725], ["N", "2a", 0.4718, 0.9197, 0.8974], ["S", "2a", 0.2631, 0.3969, 0.7245]], "relaxed_in": "r²SCAN+rVV10", "starting_structure": "a measured one from the Crystallography Open Database"}, "ground_state": {"method": "r²SCAN+rVV10", "program": "our DFT code", "energy_above_hull_meV_per_atom": 162, "magnetic_order": "none"}, "run_times": {"this_property": ["Our DFT code, r²SCAN+rVV10 single point with Bader charges (78 atoms, 60 k-points): 32 s on 16 vCPUs (AMD EPYC)."]}}